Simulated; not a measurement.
{"formula": "Mg4Pd2In5", "space_group": "P2/m", "property": "orbital make-up of the electronic states", "method": {"name": "r²SCAN, with Löwdin's projections of the states", "program": "our DFT code", "known_error": "In our tests on 61 crystals, our DFT code and VASP agreed within 0.05 eV on a centre and 1 point on a share nine times in ten, but another choice of orbitals often changes a share by 10 to 60% of itself, and typically moves a centre by 0.1 eV, or by 0.3 for an early metal's d and 0.7 for a metal's p."}, "notes": ["Our DFT code projects the states on free atoms' orbitals, made orthogonal by Löwdin's method, and our own script averages over energy, so counts and shares are approximate.", "A shell's centre is the mean energy of the middle 80% of its filled states, over all its element's atoms, and its marks are the means around their 10% and 90% points. Its count includes its share of the bonds, so a formally empty shell has one too.", "Energies are from the Fermi level, and states are counted down to −12 eV, or −17 for In 5s and In 5p. A shell may have gaps between its marks, so its centre is a mean and needn't be a level. Weight in a distant band can pull a mark far out, and the centre too.", "Densities of states are of both spins, and are converged to about 5%, except beside narrow peaks and in dips. Those at the Fermi level are averaged over about 0.1 eV, so beside a steep edge they take in its tail.", "The rest of the states lies in shells that aren't named, such as most elements' outer s, or in no orbital, as between the atoms. Most metals' empty p shells aren't projected on, so their neighbours' counts and shares take in part of that weight.", "These states are calculated without spin–orbit coupling, which would split In 5p."], "values": {"filled_shells": {"Pd 4d": {"electrons_per_atom": 9.6, "centre_eV": -3.26, "lower_mark_eV": -4.4, "upper_mark_eV": -2.1}, "In 5s": {"electrons_per_atom": 1.3, "centre_eV": -5.3, "lower_mark_eV": -8.4, "upper_mark_eV": -1.4}, "In 5p": {"electrons_per_atom": 2.4, "centre_eV": -3.04, "lower_mark_eV": -7.0, "upper_mark_eV": -0.5}}, "states_at_the_fermi_level_per_eV_per_atom": 0.32, "mean_states_per_eV_per_atom_in_ranges_from_the_fermi_level": {"−1.5 to 0 eV": 0.38, "−0.3 to 0 eV": 0.35, "0 to 0.3 eV": 0.32, "0 to 1.5 eV": 0.33}, "shares_at_the_fermi_level_percent": {"In 5p": 58, "In 5s": 12, "Pd 4d": 7, "the rest": 23}, "states_at_the_fermi_level_per_eV_per_atom_of_its_element": {"Pd 4d": 0.13, "In 5s": 0.087, "In 5p": 0.42}}, "structure": {"cell": {"a": 7.602, "b": 3.189, "c": 9.513, "beta": 92.68}, "sites": [["Mg", "2m", 0.2983, 0, 0.5653], ["Mg", "2m", 0.301, 0, 0.1444], ["Pd", "2n", 0.4163, 0.5, 0.358], ["In", "1b", 0, 0.5, 0], ["In", "2n", 0.041, 0.5, 0.3348], ["In", "2n", 0.3501, 0.5, 0.8575]], "relaxed_in": "r²SCAN", "starting_structure": "a calculated one from the Alexandria database"}, "ground_state": {"method": "r²SCAN", "program": "our DFT code", "energy_above_hull_meV_per_atom": 15, "magnetic_order": "none"}, "notes_on_the_results": {"notes": ["Within 1.5 eV of the Fermi level the density of states, per eV and atom and averaged over about 0.1 eV, is highest (0.44) at −0.50 eV. Within 1.5 eV of the Fermi level it is lowest (0.30) at +0.90 eV."]}, "run_times": {"this_property": ["Our DFT code, r²SCAN single point with density of states (11 atoms, 220 k-points, 1,323-point k-mesh for the density of states): 22 s on 16 vCPUs (AMD EPYC)."]}}